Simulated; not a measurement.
{"formula": "Lu2ReC2", "space_group": "Pnma", "property": "electric field gradients and quadrupole couplings", "method": {"name": "r²SCAN", "program": "dft", "known_error": "In our tests on 74 crystals, 83 quadrupole couplings of various elements lay typically 10% from the measured ones, and within 25% four times in five, though small ones can be far off."}, "notes": ["The gradients are for atoms at rest. Vzz is the tensor's principal value of largest size. A coupling is the size of eQVzz/h, for the isotope's tabulated quadrupole moment Q (Stone, IAEA, INDC(NDS)-0833, 2021). A site's number counts its element's sites in the structure's order. The gradients are calculated with harder PAW data than usual, which can change the gradients at elements other than Re by about a tenth.", "Spin–orbit coupling is left out, which can move the gradients at and beside Lu and Re. In our tests it moved some heavy elements' by next to nothing, and Bi's in Bi₂Se₃ by over half."], "caution": "Some of these results are doubtful; see the notes after them.", "values": {"sites": {"Lu1": {"Vzz_1e21_V_per_m2": 16.5, "asymmetry": 0.44, "isotope": "175Lu", "quadrupole_coupling_size_MHz": 1391, "highest_NQR_line_MHz": 292}, "Lu2": {"Vzz_1e21_V_per_m2": 9.15, "asymmetry": 0.01, "isotope": "175Lu", "quadrupole_coupling_size_MHz": 772, "highest_NQR_line_MHz": 165}, "Re": {"Vzz_1e21_V_per_m2": -47.3, "asymmetry": 0.54, "Vzz_axis": "at 20° to its shortest bond (to C)", "isotope": "187Re", "quadrupole_coupling_size_MHz": 2217, "highest_NQR_line_MHz": 632}, "C1": {"Vzz_1e21_V_per_m2": -2.46, "asymmetry": 0.5}, "C2": {"Vzz_1e21_V_per_m2": -2.65, "asymmetry": 0.89}}}, "structure": {"cell": {"a": 6.439, "b": 4.959, "c": 9.621}, "sites": [["Lu", "4c", 0.0371, 0.25, 0.2172], ["Lu", "4c", 0.1754, 0.25, 0.5582], ["Re", "4c", 0.2141, 0.25, 0.8707], ["C", "4c", 0.3282, 0.25, 0.055], ["C", "4c", 0.4456, 0.25, 0.7411]], "relaxed_in": "r²SCAN", "starting_structure": "a calculated one from the Materials Project"}, "ground_state": {"method": "r²SCAN", "program": "dft", "energy_above_hull_meV_per_atom": 0, "magnetic_order": "none"}, "notes_on_the_results": {"notes": ["By Löwdin's projections, Re's d orbitals hold 5.70 electrons, and dxy + dx²−y² − (dxz + dyz)/2 − dz² is +0.26, with z along the axis of Vzz. These counts move charge from anions to cations, so they compare only between sites with like neighbours, and to about 0.03 electron. A positive imbalance makes Vzz more positive, but uneven p orbitals, which aren't counted, often outweigh it.", "At Lu1, Lu2, C1 and C2, a coarser mesh of k-points may change the gradient by up to a quarter, or by 0.04 × 10²¹ V/m² where it is small.", "Where the asymmetry is near 1, Vzz's sign and axis say little."]}, "run_times": {"this_property": ["r²SCAN single point with electric field gradients, 2 runs (20 atoms, 800 eV cutoff): 1.7 min (288 k-points) and 3.8 min (630 k-points) on 16 vCPUs (Intel Xeon).", "r²SCAN single point (20 atoms, 288 k-points): 18 s on 16 vCPUs (AMD EPYC).", "Together these used 93 vCPU-minutes."]}}